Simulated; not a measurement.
{"formula": "Rb3V5O14", "space_group": "P31m", "property": "lattice thermal conductivity", "of": {"temperature_K": 600}, "method": {"name": "the phonons' Boltzmann equation with three-phonon, four-phonon and isotope scattering, and wave-like tunnelling between branches, on forces from r²SCAN", "program": "The DFT code, phono3py 4.13 and FourPhonon 1.3, with our own scripts for the force constants", "known_error": "In our tests near 300 K, some in PBEsol, crystals that were too anharmonic for this method or had imaginary modes came out at 0.3 to 4 times the measured value."}, "notes": ["An element's sites are numbered in the order in which the structure lists them.", "Wavevectors q are in the reciprocal axes of the conventional cell.", "The remaining notes are on the crystal's structure and ground state.", "In our tests on thirteen oxides of pentavalent V, the gap in r²SCAN was from 13% narrower than the measured one to 30% wider, and more often wider."], "caution": "Some of these results are doubtful; see the notes after them.", "values": {"conductivity_W_per_m_K": null}, "structure": {"cell": {"a": 8.657, "c": 5.373}, "sites": [["Rb", "3c", 0.3855, 0, 0], ["V", "2b", "1/3", "2/3", 0.4774], ["V", "3c", 0.7701, 0, 0.4939], ["O", "2b", "1/3", "2/3", 0.7801], ["O", "3c", 0.1676, 0, 0.4336], ["O", "3c", 0.7461, 0, 0.789], ["O", "6d", 0.1688, 0.7081, 0.3667]], "relaxed_in": "r²SCAN", "starting_structure": "a measured one from the Crystallography Open Database"}, "ground_state": {"method": "r²SCAN", "program": "dft", "energy_above_hull_meV_per_atom": 0, "magnetic_order": "none"}, "notes_on_the_results": {"notes": ["The conductivity isn't settled, since the calculation gives its phonons a mean width of 17.5% of their frequencies, counting none as over 100%, which is too wide for the method, whose limit is 8%. That width may be the method's error, since the crystal has stiff bonds, with phonons up to 1057 cm⁻¹, and where such bonds swing, as in a molecular ion, this method can overstate four-phonon scattering. Without four-phonon scattering, whose calculated rates are unsure once they are so high, the mean width would be 8.0%. The fitted force constants give no imaginary phonon.", "The solution itself came to 0.97 W/(m K), as a mean over directions. That and the figures below may be far off, and count as no values. In our tests, crystals that were too anharmonic mostly came out at 0.4 to 0.9 times their measured conductivities, but CuI at 4 times. The force constants were fitted to the forces in 64 randomly displaced supercells, with Born charges found by perturbation theory with r²SCAN.", "By direction, the solution came to 1.23 W/(m K) in the plane of a and b, and 0.46 along c.", "The heat capacity is 2.38 MJ/(m³ K). In displacements as large as classical thermal motion's, the cubic forces are 21% of the harmonic ones. The strongest bonds set that figure, which says little of a loosely held atom. Over all the modes, most of which carry little heat, the phonons' widths are on average 17.5% of their frequencies, and would be 8.0% without four-phonon scattering. Four-phonon collisions make 36% of the scattering of those that carry the heat.", "Half of the heat is carried by phonons below 174 cm⁻¹, and nine tenths below 815, in a spectrum that reaches 1057 and whose widest gap runs from 538 to 658. Half is carried by free paths of over 0.59 nm, in modes that hold 2.6% of the heat capacity. Half is carried by phonons that are faster than 2.1 km/s, and half by those that live longer than 0.21 ps. These medians follow whichever modes still carry the heat, so more scattering can raise them. Those figures are of the mean over directions. In the worst one, half of the heat is carried by modes that hold 0.46% of the heat capacity, and the carriers' velocities have a median component that way of 1.9 km/s, and their lifetimes a median of 0.26 ps. In the best, those are 1.7%, 1.7 km/s and 0.21 ps.", "By frequency, in steps of 100 cm⁻¹ from zero, the shares of the heat are 38, 15, 10, 8, 4, 1, 1, 10 and 9%, with 3% above 900. By branch, counted from the lowest at each wavevector, the first 6 carry 21, 10, 3, 1, 1 and 0%, and the other 60 together 65%.", "These are the 8 modes with the largest shares of the heat on this mesh of 225 wavevectors, each with its number of equivalent wavevectors, its frequency, speed and lifetime, and their joint share: branch 1 at q = (1/5, 0, 1/9), ×12, 19 cm⁻¹, 2.3 km/s, 2.7 ps, 6.7%; branch 1 at q = (1/5, 0, 0), ×6, 21 cm⁻¹, 2.6 km/s, 2.1 ps, 4.2%; branch 57 at q = (1/5, 0, 1/9), ×12, 824 cm⁻¹, 14 km/s, 0.09 ps, 4.1%; branch 57 at q = (1/5, 0, 2/9), ×12, 764 cm⁻¹, 11 km/s, 0.11 ps, 3.9%; branch 2 at q = (1/5, 0, 1/9), ×12, 27 cm⁻¹, 2.3 km/s, 1.3 ps, 3.2%; branch 1 at q = (1/5, 0, 2/9), ×12, 27 cm⁻¹, 1.9 km/s, 1.5 ps, 2.1%; branch 2 at q = (1/5, 0, 0), ×6, 23 cm⁻¹, 2.4 km/s, 1.0 ps, 1.8%; branch 57 at q = (1/5, 0, 1/3), ×12, 740 cm⁻¹, 7.4 km/s, 0.12 ps, 1.7%. The modes nearest Γ also stand for the longer waves that the mesh misses, so their shares, and those of the lowest frequencies, depend on the mesh. The four-phonon rates are sampled at random, so the lifetime and share of a mode that is scattered mostly that way can be far off.", "It would be 20% higher without four-phonon scattering, the same with one isotope of each element, and the same by relaxation times, which treat every collision as resisting the flow. Tunnelling between modes gives 79% of it, or 0.77 W/(m K), which is left out of the shares of the heat above. In grains of 100 nm, whose walls scatter every phonon, it is 0.97 W/(m K), or 100% as much. That includes 0.77 W/(m K) of tunnelling, which was calculated again with the walls' scattering added to the modes' widths. Of the heat in those grains, tunnelling aside, half is carried below 174 cm⁻¹ and nine tenths below 818, and the lowest three branches carry 32%. With tunnelling, the conductivity within such a grain is 1.22 W/(m K) along a, 1.22 along b and 0.46 along c. Tunnelling isn't calculated again for the mean values without four-phonon scattering and with one isotope of each element, but is held at 0.77 W/(m K).", "By the fitted force constants, the lowest optical mode at Γ is 54 cm⁻¹, moving the atoms mostly perpendicular to c, with 67% of its kinetic energy on Rb, 23% on O (11% on O2) and 10% on V; and the lowest mode of the waves that double the cell, at L, is 32 cm⁻¹, with 40% of its kinetic energy on O (19% on O2 and 13% on O3), 30% on V (29% on V2) and 30% on Rb. Under 40 cm⁻¹ the fit can be off by tens of cm⁻¹, and can hide a weak instability. A mode can be low because its atoms are heavy, so these shares needn't show which atom is held most loosely.", "At 600 K its phonons are strongly damped. Heat then also shifts their frequencies, which is left out, and can change the value by a third or more. The widths and the four-phonon share may be too high, and the conductivity too low, since the crystal has stiff bonds, with phonons up to 1057 cm⁻¹, and where such bonds swing, as in a molecular ion, this method can overstate four-phonon scattering.", "A separate calculation of its harmonic spectrum, by frozen waves, found no imaginary mode at its own wavevectors."]}, "run_times": {"this_property": ["Drawing of randomly displaced supercells: 3 s on 4 vCPUs (AMD EPYC).", "r²SCAN single point, 68 runs: from 7 s (66 atoms, 4 k-points) to 32 s (110 atoms, 2×2×2 k-mesh) on 16 vCPUs (AMD EPYC), summing to 16 min.", "r²SCAN DFPT permittivity and Born charges with their ground state (22 atoms, 80 k-points, further k-points of its own for the field's response): 24 s on 16 vCPUs (AMD EPYC).", "phono3py and FourPhonon, phonon Boltzmann transport with three-phonon scattering and randomly sampled four-phonon processes, after a fit of force constants to given forces (22 atoms, 225 three-phonon q-points): 3.1 min on 16 vCPUs (AMD EPYC).", "Together these used 5.3 vCPU-hours."]}}